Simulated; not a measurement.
{"formula": "PdPt3", "space_group": "Pm-3m", "property": "magnetic ground state among collinear orders", "method": {"name": "r²SCAN", "program": "dft", "known_error": "On metals with no moment on V to Ni or in an f shell in our tests, it told rightly whether a magnet has a net moment or is an antiferromagnet in 4 of 7, gave moments to 7 of 18 that have no magnetic order, and made weak magnets' moments several times too large. Its competing phases and elements may have used any of our builds. Put on one zero, their energies agreed within 0.13 meV per atom in nine of ten, but about one magnetic run in fifty ended in another state."}, "notes": ["The moments are spins alone, and a site's is that within a sphere whose radius is about 0.4 of its atom's shortest bond.", "The values with spin–orbit coupling rest on a further run, with no atom moved and the spins started along c. All the others leave it out.", "This is the lowest state found from seven collinear starts.", "r²SCAN can give a metal moments that are too large, or that the real one lacks, and can choose the wrong order."], "caution": "Some of these results are doubtful; see the notes after them.", "values": {"magnetic_order": "ferromagnetic", "kind_of_order_is_decided_in_this_method": true, "net_moment_μB_per_formula_unit": 1.2, "magnetisation_T": 0.23, "site_moments_μB": {"Pd": 0.37, "Pt": 0.29}, "spin_polarisation_at_fermi_level_percent": -32, "with_spin_orbit": {"sizes_of_spin_moments_μB": {"Pd": 0.0, "Pt": 0.0}, "net_spin_moment_μB_per_formula_unit": 0.0}, "without_it_on_the_same_k_points": {"sizes_of_spin_moments_μB": {"Pd": 0.22, "Pt": 0.15}, "net_spin_moment_μB_per_formula_unit": 0.65}}, "structure": {"cell": {"a": 3.931}, "sites": [["Pd", "1a", 0, 0, 0], ["Pt", "3c", 0, 0.5, 0.5]], "relaxed_in": "r²SCAN", "starting_structure": "a calculated one from the Alexandria database"}, "ground_state": {"method": "r²SCAN", "program": "dft", "energy_above_hull_meV_per_atom": 0}, "notes_on_the_results": {"notes": ["The polarisation is averaged over about 0.1 eV, and is negative since it favours the minority spin.", "Its states at the Fermi level have no value with spin–orbit coupling, since the ground state and the further runs with it and without it don't all have the same net moment, which may or may not be the coupling's doing.", "The moments vanish in a run with spin–orbit coupling, so the magnetic order that is given may exist only without it."]}}